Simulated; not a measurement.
{"compound": "C3H6AsN", "formula": "C3H6AsN", "g_per_mol": 131.0, "smiles": "C[As](C)C#N", "crystal": "The start is a measured structure (at 173 K, Britton et al., 2002, doi:10.1107/S0108270102006030; COD 2012680). As it's used here, it's in P-1 and is made of molecules, with 2 C3H6AsN in a primitive cell.", "method": "Plane-wave PAW DFT in VASP 6.6.1, at 520 eV, without spin–orbit coupling. rev-vdW-DF2 relaxed the crystal, with its cell and in its starting symmetry unless a mode at Γ proved clearly unstable, and the free molecule. r²SCAN-D4, r²SCAN+rVV10 and, in all but the dearest crystals, PBE0-D4 are single points on those structures. The compound is taken to stay this crystal and to evaporate whole: melting, other crystal forms, the loss of a ligand and decomposition weren't calculated, so a value doesn't show that it can be sublimed. Each molecule is in a cube that keeps it over 9 Å from its images, with a dipole correction. The crystal's k-mesh is 3×3×2 for its energies, in a primitive cell of 6.1×6.2×7.9 Å. PBE0's exact exchange is cut off at 7 Å in both phases. No larger or smaller molecule was tried in the vapour. Every method shares rev-vdW-DF2's harmonic vibrations. The crystal has no thermal expansion or disorder, which overstates the entropy of sublimation and the pressure. The gas is ideal, with one conformer and any mirror image. Above its melting point the real pressure is the liquid's, which is lower. The vibrations come from finite differences, of 0.007 Å in the gas and 0.007 Å in the crystal, in a cell of 242 atoms at one k-point, with Phonopy and no dipole–dipole correction. Imaginary modes count as real, and none as under 8 cm⁻¹. By our own approximation, each group that can turn has a weak further spring, so that its entropy tends to a free rotor's and doesn't grow without limit.", "known_errors": ["In a check against measurements, rev-vdW-DF2 met our marks for enthalpies and temperatures, but missed our mark for changes between like compounds. They're mostly halides, carbonyls, cyclopentadienyls and β-diketonates, with no amide or alkoxide. Some vibrations, single points and gases' shapes were redone after its first scores.", "On 69 measured crystals the enthalpy's mean error was 13% in rev-vdW-DF2, 13% in r²SCAN-D4, 19% in r²SCAN+rVV10 and 11% in PBE0-D4, with biases of +8%, +3%, +17% and +3%. Part of that is the measurements', as two of one compound differ by 13% on average, in the 39 that have several. In rev-vdW-DF2 the change between 92 like pairs was off by 14 kJ/mol (81% of its mean size), with the right sign in 40 of the 53 changes of 10 kJ/mol or more.", "On 29, the kelvins at which a measured pressure is reached were off by 8%, 12%, 8% and 12%, in that order of methods, and the pressures by a mean 1.0, 1.6, 1.0 and 1.7 powers of ten. For the 16 metal-organics, hypothetical packings included, log10 of the calculated pressure over the measured one averaged +1.2, +1.9, +0.1 and +2.4, and 9 M(acac)3's entropies of sublimation were 12 to 20% too high, which r²SCAN+rVV10's high enthalpies offset.", "Hypothetical packings were off by 24% in 25 enthalpies and 15% in 6 temperatures, in rev-vdW-DF2. The worst temperature, ZrBr4's, was off by -44%.", "A second DFT program, our DFT code, repeated 44 early crystals' static energies on the same structures. It differed by a mean 1.5% in r²SCAN+rVV10, but was always lower in rev-vdW-DF2: by 4 to 7% for compounds with carbon, and by up to 18% for halides.", "In small crystals, 680 eV (six tested) or finer grids (five) moved the static energies by 0.6% at most. Another 3 Å on the least vacuum and the mesh's least repeat (eleven) moved them by up to 0.3%, or 2% in SbI3. A larger cell for the vibrations moved six crystals' entropies by up to 1.6%, and their lowest optical modes by up to 7%, but in 39 whose first cell had forces of over 0.04 eV/Å it moved the entropy by up to 6%, and in 17 of those a low mode by 10 to 58%. ", "For a random 30 early molecules of over 35 atoms, a longer search of the gas's shapes, from another seed, gained at most 0.6 kJ/mol (0.3% of the static energy). "], "spin": {"net_unpaired_electrons": "0", "about": "No other spin of the crystal's own molecule was calculated."}, "sublimation": [{"change": "C3H6AsN, crystal → C3H6AsN, gas", "static_energy_kJ_per_mol": {"rev-vdW-DF2": 74.8, "r²SCAN-D4": 70.6, "r²SCAN+rVV10": 75.6, "PBE0-D4": 73.1, "range": "5.0 kJ/mol, 7% of their mean size"}, "enthalpy_at_298_K_kJ_per_mol": {"rev-vdW-DF2": 69.7, "r²SCAN-D4": 65.5, "r²SCAN+rVV10": 70.5, "PBE0-D4": 68.0, "range": "5.0 kJ/mol, 7% of their mean size"}, "entropy_at_298_K_and_1_bar_J_per_mol_K": 185, "zero_point_change_kJ_per_mol": -3.3}], "vapour_pressure_over_the_crystal": {"°C": [-25, 25, 75], "log10_Pa": {"rev-vdW-DF2": [0.0], "r²SCAN-D4": [0.9, 3.2, 4.8], "r²SCAN+rVV10": [-0.2, 2.3, 4.1], "PBE0-D4": [0.3, 2.8, 4.5]}, "K_at_which_it_is_133_Pa_(1_Torr)": {"rev-vdW-DF2": 290, "r²SCAN-D4": 272, "r²SCAN+rVV10": 294, "PBE0-D4": 283, "range": "22 K, 8% of their mean size"}}, "parts_of_the_first_static_energy_kJ_per_mol": {"parting_the_rigid_molecules_in_rev-vdW-DF2": 76.5, "their_relaxing_in_the_gas_in_rev-vdW-DF2": -1.6, "the_D4_term_of_r²SCAN-D4": 28.9, "the_D4_term_of_PBE0-D4": 54.8}, "in_rev-vdW-DF2": {"mean_bonds_Å": {"measured": {"As–C": 1.947}, "relaxed_crystal": {"As–C": 1.983}, "gas": {"As–C": 1.973}}, "crystal": {"density_g_per_cm3": 1.798, "short_contacts_between_molecules_Å": {"As···N": 3.06, "N···H": 2.65, "As···As": 3.61}, "lowest_optical_modes_at_Γ_cm-1": "46 55 76 86 95 114 119 123 125 144 146 151", "space_group": "P-1", "hall_symbol": "-P 1", "cell_Å_and_degrees": [6.102, 6.186, 7.859, 82.036, 69.488, 60.671], "fractional_sites": "As 0.3307 0.7865 0.3602; N 0.3505 0.2875 0.3362; C 0.3449 0.1010 0.3372; C 0.1789 0.8528 0.1603; C 0.7110 0.5937 0.2103; H 0.2870 0.9165 0.0394; H 0.9671 0.9900 0.2095; H 0.2005 0.6745 0.1288; H 0.8360 0.5738 0.2896; H 0.7566 0.6837 0.0819; H 0.7385 0.4109 0.1838"}, "gas": {"C3H6AsN": {"search": "The learned potential OrbMol-v2 relaxed 16 shaken starts, with any groups turned, and no other isomer tried. DFT relaxed the shape that it has in the crystal's start, and the potential's lowest. They ended within 0.3 kJ/mol.", "dipole_D": 4.56, "symmetry_within_0.3_Å": {"symmetry_number": 1}, "lowest_modes_cm-1": "116 136 151 157 212 349 365 453 548 558 772 825", "structure_Å": "As -0.440 0.338 -0.028; N 1.506 -1.475 -1.629; C 0.801 -0.805 -0.982; C -0.848 -0.995 1.393; C 0.969 1.335 0.963; H 0.072 -1.403 1.827; H -1.452 -1.802 0.959; H -1.435 -0.477 2.164; H 1.502 1.987 0.260; H 1.671 0.647 1.449; H 0.460 1.952 1.716"}}}, "run_times": ["r²SCAN single point on a molecule, to choose its spin, in VASP (11 atoms): 52 s on 16 vCPUs (AMD EPYC).", "rev-vdW-DF2 relaxation of a crystal and its cell in VASP (22 atoms): 122 s on 16 vCPUs (AMD EPYC).", "rev-vdW-DF2 force constants of a crystal by finite differences in VASP, 3 runs (242 atoms): 2,279 to 3,198 s each on 32 vCPUs (AMD EPYC, Intel Xeon).", "phonons and free energies from the force constants, in Phonopy (22 atoms): 3 s on 4 vCPUs (AMD EPYC).", "single points on a crystal, up to r²SCAN+rVV10, in VASP (22 atoms): 107 s on 16 vCPUs (AMD EPYC).", "single points on a crystal, up to PBE0, in VASP (22 atoms): 279 s on 16 vCPUs (Intel Xeon).", "rev-vdW-DF2 single point on a molecule in its crystal's shape, in VASP (11 atoms): 71 s on 16 vCPUs (AMD EPYC).", "a search of a molecule's shapes, with the learned potential OrbMol-v2 (11 atoms): 13 s on 8 vCPUs (AMD EPYC).", "rev-vdW-DF2 relaxation of a molecule in VASP, 2 runs (11 atoms): 138 to 208 s each on 16 vCPUs (AMD EPYC).", "rev-vdW-DF2 force constants of a molecule by finite differences in VASP (11 atoms): 1,531 s on 16 vCPUs (AMD EPYC).", "single points on a molecule, up to r²SCAN+rVV10, in VASP (11 atoms): 129 s on 16 vCPUs (Intel Xeon).", "single points on a molecule, up to PBE0, in VASP (11 atoms): 77 s on 16 vCPUs (AMD EPYC)."]}